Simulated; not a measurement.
{"formula": "Ba2SrIrO6", "space_group": "Fm-3m", "property": "electronic permittivity and Born charges", "method": {"name": "HSE06 perturbation theory, with the ions held, on the structure from r²SCAN, in its magnetic order and averaged over that order's domains", "program": "dft", "known_error": "In our tests of HSE06 on 15 magnetic insulators, beside four in which it gave no value or didn't finish, the electronic permittivity was typically 6% from the measured one, and no crystal's mean error was much over 10%, except in two compounds of Eu, whose values were 20 and 51% too high, but no tested crystal had a moment on a 4d or 5d metal."}, "notes": ["The indices and the reflectance, at normal incidence, hold well below the gap and above the vibrations, and the polarisability is by Clausius and Mossotti's relation.", "Tensors have x along a and y in the plane of a and b, and a Born tensor is that of the atom at its site's listed position, with a row for each direction of the field.", "The structure's stability wasn't tested in HSE06.", "The values leave out spin–orbit coupling.", "The remaining notes are on the crystal's structure and ground state.", "A real form can lie above another if it is made at high pressure or temperature. DFT can also misrank two forms, as r²SCAN puts rutile above anatase, and hcp Co above bcc.", "The magnetic orders were compared without spin–orbit coupling, which is strong on Ir, and can change which is lowest.", "r²SCAN can choose the wrong magnetic order, or give one to a crystal that really has none."], "caution": "Some of these results are doubtful; see the notes after them.", "values": {"electronic_permittivity": 4.73, "refractive_index": 2.17, "principal_refractive_indices": [2.174, 2.174, 2.174], "birefringence": 0.0, "reflectance_below_the_gap": 0.137, "electronic_polarisability_Å3_per_formula_unit": 20.8, "electronic_permittivity_tensor": [[4.73, 0, 0], [0, 4.73, 0], [0, 0, 4.73]], "born_charges_e": [{"site": "Ba", "mean": 2.73}, {"site": "Sr", "mean": 3.57}, {"site": "Ir", "mean": 6.35}, {"site": "O", "mean": -2.57, "tensor": [[-4.23, 0, 0], [0, -1.73, 0], [0, 0, -1.73]]}]}, "structure": {"cell": {"a": 8.567}, "sites": [["Ba", "8c", 0.25, 0.25, 0.25], ["Sr", "4a", 0, 0, 0], ["Ir", "4b", 0.5, 0.5, 0.5], ["O", "24e", 0.2758, 0, 0]], "relaxed_in": "r²SCAN", "starting_structure": "a measured one from the Crystallography Open Database"}, "ground_state": {"method": "r²SCAN", "program": "dft", "energy_above_hull_meV_per_atom": 10, "magnetic_order": "antiferromagnetic", "kind_of_order_is_decided_in_this_method": false}, "notes_on_the_results": {"notes": ["Where the gap without exact exchange is narrow or closed, as it is here, HSE06's electronic permittivity can be far off.", "The remaining notes are on the crystal's structure and ground state.", "The crystal's relaxation began in space group R-3m with 10 atoms in the primitive cell, and ended within 0.03 Å of the higher symmetry of space group Fm-3m.", "The crystal lies 10 meV per atom above another structure of this formula, one from our own calculations in space group C2/m.", "The magnetic order is undecided, since the states that were compared may fill their orbitals differently.", "Without a U, the gap in r²SCAN of a compound with moments on an open d shell can be several times too narrow."]}, "run_times": {"this_property": ["HSE06 single point (20 atoms, 36 k-points, spin-polarised): 4.8 min on 16 vCPUs (AMD EPYC).", "HSE06 DFPT permittivity and Born charges with their ground state (20 atoms, 36 k-points, spin-polarised): 50 min on 16 vCPUs (AMD EPYC).", "Together these used 15 vCPU-hours."]}}